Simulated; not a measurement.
{"formula": "C10H14BrN3O2", "space_group": "Cc", "property": "electric field gradients and quadrupole couplings", "method": {"name": "r²SCAN+rVV10", "program": "dft", "known_error": "In our tests on 74 crystals, 83 quadrupole couplings of various elements lay typically 10% from the measured ones, and within 25% four times in five, though small ones can be far off."}, "notes": ["The gradients are for atoms at rest. Vzz is the tensor's principal value of largest size. A coupling is the size of eQVzz/h, for the isotope's tabulated quadrupole moment Q (Stone, IAEA, INDC(NDS)-0833, 2021). A site's number counts its element's sites in the structure's order.", "Our tests had no ²H, and no ¹⁴N in a molecule. Where water or a CH₃, NH₃ or NH₄ group turns, a measured coupling is an average, and can be far smaller.", "The remaining notes are on the crystal's structure and ground state.", "In a crystal of molecules, the gap in r²SCAN+rVV10 was typically 35 to 45% narrower than by G₀W₀ in our tests."], "caution": "Some of these results are doubtful; see the notes after them.", "values": {"sites": {"C1": {"Vzz_1e21_V_per_m2": 4.18, "asymmetry": 0.05}, "C2": {"Vzz_1e21_V_per_m2": 2.47, "asymmetry": 0.21}, "C3": {"Vzz_1e21_V_per_m2": -2.4, "asymmetry": 0.33}, "C4": {"Vzz_1e21_V_per_m2": -2.51, "asymmetry": 0.49}, "C5": {"Vzz_1e21_V_per_m2": 2.67, "asymmetry": 0.05}, "C6": {"Vzz_1e21_V_per_m2": 3.84, "asymmetry": 0.04}, "C7": {"Vzz_1e21_V_per_m2": 2.22, "asymmetry": 0.61}, "C8": {"Vzz_1e21_V_per_m2": -3.61, "asymmetry": 0.64}, "C9": {"Vzz_1e21_V_per_m2": 3.09, "asymmetry": 0.75}, "C10": {"Vzz_1e21_V_per_m2": 2.27, "asymmetry": 0.41}, "H1": {"Vzz_1e21_V_per_m2": 2.8, "asymmetry": 0.02, "isotope": "2H", "quadrupole_coupling_size_MHz": 0.193, "highest_NQR_line_MHz": 0.146}, "H2": {"Vzz_1e21_V_per_m2": 2.77, "asymmetry": 0.08, "isotope": "2H", "quadrupole_coupling_size_MHz": 0.192, "highest_NQR_line_MHz": 0.147}, "H3": {"Vzz_1e21_V_per_m2": 3.86, "asymmetry": 0.11, "isotope": "2H", "quadrupole_coupling_size_MHz": 0.267, "highest_NQR_line_MHz": 0.208}, "H4": {"Vzz_1e21_V_per_m2": 2.35, "asymmetry": 0.28, "isotope": "2H", "quadrupole_coupling_size_MHz": 0.162, "highest_NQR_line_MHz": 0.133}, "H5": {"Vzz_1e21_V_per_m2": 3.19, "asymmetry": 0.13, "isotope": "2H", "quadrupole_coupling_size_MHz": 0.22, "highest_NQR_line_MHz": 0.172}, "H6": {"Vzz_1e21_V_per_m2": 3.67, "asymmetry": 0.12, "isotope": "2H", "quadrupole_coupling_size_MHz": 0.253, "highest_NQR_line_MHz": 0.198}, "H7": {"Vzz_1e21_V_per_m2": 2.43, "asymmetry": 0.15, "isotope": "2H", "quadrupole_coupling_size_MHz": 0.168, "highest_NQR_line_MHz": 0.132}, "H8": {"Vzz_1e21_V_per_m2": 2.78, "asymmetry": 0.08, "isotope": "2H", "quadrupole_coupling_size_MHz": 0.192, "highest_NQR_line_MHz": 0.148}, "H9": {"Vzz_1e21_V_per_m2": 2.82, "asymmetry": 0.04, "isotope": "2H", "quadrupole_coupling_size_MHz": 0.195, "highest_NQR_line_MHz": 0.148}, "H10": {"Vzz_1e21_V_per_m2": 3.65, "asymmetry": 0.12, "isotope": "2H", "quadrupole_coupling_size_MHz": 0.252, "highest_NQR_line_MHz": 0.197}, "H11": {"Vzz_1e21_V_per_m2": 2.81, "asymmetry": 0.07, "isotope": "2H", "quadrupole_coupling_size_MHz": 0.194, "highest_NQR_line_MHz": 0.149}, "H12": {"Vzz_1e21_V_per_m2": 2.78, "asymmetry": 0.08, "isotope": "2H", "quadrupole_coupling_size_MHz": 0.192, "highest_NQR_line_MHz": 0.148}, "H13": {"Vzz_1e21_V_per_m2": 2.82, "asymmetry": 0.07, "isotope": "2H", "quadrupole_coupling_size_MHz": 0.195, "highest_NQR_line_MHz": 0.149}, "H14": {"Vzz_1e21_V_per_m2": 2.83, "asymmetry": 0.08, "isotope": "2H", "quadrupole_coupling_size_MHz": 0.195, "highest_NQR_line_MHz": 0.151}, "O1": {"Vzz_1e21_V_per_m2": -13.6, "asymmetry": 0.83, "isotope": "17O", "quadrupole_coupling_size_MHz": 8.43, "highest_NQR_line_MHz": 2.29}, "O2": {"Vzz_1e21_V_per_m2": -13.9, "asymmetry": 0.79, "isotope": "17O", "quadrupole_coupling_size_MHz": 8.57, "highest_NQR_line_MHz": 2.35}, "N1": {"Vzz_1e21_V_per_m2": -8.32, "asymmetry": 0.02, "isotope": "14N", "quadrupole_coupling_size_MHz": 4.11, "highest_NQR_line_MHz": 3.1}, "N2": {"Vzz_1e21_V_per_m2": -6.62, "asymmetry": 0.69, "isotope": "14N", "quadrupole_coupling_size_MHz": 3.27, "highest_NQR_line_MHz": 3.02}, "N3": {"Vzz_1e21_V_per_m2": 3.59, "asymmetry": 0.53, "isotope": "14N", "quadrupole_coupling_size_MHz": 1.77, "highest_NQR_line_MHz": 1.57}, "Br": {"Vzz_1e21_V_per_m2": -5.94, "asymmetry": 0.53, "Vzz_axis": "at 84° to the line to its nearest atom, an H", "isotope": "79Br", "quadrupole_coupling_size_MHz": 44.3, "highest_NQR_line_MHz": 23.2}}}, "structure": {"cell": {"a": 9.477, "b": 15.88, "c": 8.057, "beta": 108.61}, "sites": [["C", "4a", 0, 0.0003, 0], ["C", "4a", 0.004, 0.0881, 0.4954], ["C", "4a", 0.0653, 0.4957, 0.1953], ["C", "4a", 0.2841, 0.4944, 0.0933], ["C", "4a", 0.3474, 0.0772, 0.7991], ["C", "4a", 0.3535, 0.0104, 0.2911], ["C", "4a", 0.3916, 0.4584, 0.5478], ["C", "4a", 0.3967, 0.3682, 0.0394], ["C", "4a", 0.4535, 0.1234, 0.754], ["C", "4a", 0.4635, 0.0482, 0.2386], ["H", "4a", 0.0825, 0.0377, 0.9659], ["H", "4a", 0.0895, 0.1214, 0.4596], ["H", "4a", 0.1559, 0.2626, 0.7179], ["H", "4a", 0.1749, 0.4019, 0.6354], ["H", "4a", 0.1953, 0.2612, 0.5395], ["H", "4a", 0.211, 0.2152, 0.2687], ["H", "4a", 0.2073, 0.3779, 0.1199], ["H", "4a", 0.2638, 0.1092, 0.8414], ["H", "4a", 0.2746, 0.0499, 0.3274], ["H", "4a", 0.3635, 0.2236, 0.4152], ["H", "4a", 0.3879, 0.3903, 0.5514], ["H", "4a", 0.3888, 0.3003, 0.0397], ["H", "4a", 0.4542, 0.1917, 0.7584], ["H", "4a", 0.472, 0.1161, 0.2309], ["O", "4a", 0.1582, 0.2961, 0.6177], ["O", "4a", 0.2599, 0.2069, 0.3943], ["N", "4a", 0.0611, 0.4119, 0.2032], ["N", "4a", 0.1766, 0.4672, 0.6425], ["N", "4a", 0.2906, 0.4094, 0.0864], ["Br", "4a", 0.0991, 0.2206, 0.9699]], "relaxed_in": "r²SCAN+rVV10", "starting_structure": "a measured one from the Crystallography Open Database"}, "ground_state": {"method": "r²SCAN+rVV10", "program": "dft", "energy_above_hull_meV_per_atom": 155, "magnetic_order": "none"}, "notes_on_the_results": {"notes": ["By Löwdin's projections, Br's p orbital along the axis of Vzz holds 1.93 electrons, and the two across it 1.87 each on average. These counts move charge from anions to cations, so they compare only between sites with like neighbours, and to about 0.03 electron. In our tests an imbalance of under 0.2 electron followed the gradient poorly.", "Where the asymmetry is near 1, Vzz's sign and axis say little.", "The remaining notes are on the crystal's structure and ground state.", "Its volume ends 5% smaller than in the measured structure from which it began. The calculation leaves out thermal and zero-point expansion."]}, "run_times": {"this_property": ["r²SCAN+rVV10 single point with electric field gradients (60 atoms, 80 k-points): 31 s on 16 vCPUs (AMD EPYC).", "r²SCAN+rVV10 single point (60 atoms, 80 k-points): 54 s on 16 vCPUs (Intel Xeon).", "Together these used 23 vCPU-minutes."]}}